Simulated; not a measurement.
{"property": "capture of carriers at a defect's level", "host": "monoclinic HfO₂", "formula": "HfO2", "space_group": "P2_1/c", "defect": "S on a site of O next to Si on a site of Hf", "symbol": "S_O–Si_Hf", "level": "(0/-1)", "lies_on": "site 1 of O's 2 kinds (4 Hf at a mean 2.20 Å in the crystal)", "method": "Every value is calculated by DFT, and not measured, in our plane-wave PAW DFT code. Each is under its method's name: the screened hybrid HSE06; DD-r²SCAN, which is r²SCAN with a share of 1/ε∞ = 0.22 of unscreened exact exchange; the middle-range hybrid HISS; or plain r²SCAN, whose gap is too narrow. The cell has 144 sites, on r²SCAN's lattice, with one mean-value k-point and smooth cutoffs centred on 510 eV (HSE06 and HISS) and 540 eV (DD-r²SCAN and r²SCAN). Each charge's start came from a search of many sites, shapes and spins in r²SCAN and HSE06, on an earlier build. HSE06 relaxed those starts. To find two states that a downhill path joins, one charge's structure is then given the other charge and relaxed. Each method relaxed both states at those spins, and followed each along the line through the minima, with closed shells kept unpolarised. Lower electronic states were searched for at both minima's structures, and not at the other points. The points take a looser SCF tolerance than the default, which moved a test's energy by under 0.2 meV. Where the carrier leaves its orbital on the defect, the difference of the two curves is extended as a straight line. Levels have Kumagai and Oba's correction (Phys. Rev. B 89, 195205), and count from that method's own band edges. The ions beyond the cell are added, as a second vibration that a point charge displaces, to the relaxation energies, Huang–Rhys factors, light, barriers and cross-sections. Cross-sections follow Alkauskas, Yan and Van de Walle (Phys. Rev. B 90, 075202), on each method's anharmonic curves. All take HSE06's electron–phonon coupling with the bands within 26 meV of the edge, uncorrected for the cell's charge, and a point charge's Sommerfeld factor at HSE06's harmonic mean mass. That analysis is by our own code. There is no spin–orbit coupling, dispersion term, vibrational entropy or narrowing of the gap by vibrations.", "lab_check": {"result": "This kind missed most of the marks that were set before it was compared with measurements. Only its levels passed. The figures are HSE06's, mostly for Si, Ge and GaN, and no gate oxide or silicon nitride was checked.", "levels": "Passed in HSE06 and DD-r²SCAN, and missed in the other two. 55 of 57 were found, and missed by 0.13 eV on average (10% of the gap), and by up to 0.67. DD-r²SCAN's missed by 0.13, HISS's by 0.18 and r²SCAN's by 0.28. Differences within a host missed by 0.14 eV, which is 90% of their mean size, though those over 0.2 eV had the right sign in 93% of pairs. The only three in oxides (Ga₂O₃ and ZnO) were all about 0.4 eV too shallow (34 to 71% of their depth). HSE06's gaps of GaN and AlN are 8% too narrow, and the other hybrids' 5 to 16% too wide. Oxides' gaps may be further off.", "relaxation_energies": "Missed. 20 were too large by 0.17 eV on average (53% of the measured mean), as an offset and not a factor, and the other hybrids' were larger still. In GaN about 0.07 eV of that comes from how the measured ones are defined. Changes within a host were good to 28%, and those over 0.1 eV had the right sign in 96% of pairs. Ten phonon energies were 37% too low, largely as they leave out the ions beyond the cell.", "light": "Missed. All 16 energies were too low, by 0.45 eV on average (17%; DD-r²SCAN's missed by 12% and HISS's by 11%) and by up to 1.3 in ZnO, though changes over 0.2 eV within a host all had the right sign. Ten widths in GaN were within 11% on average, but their order was unreliable.", "cross_sections": "Missed badly. 30 of 44 got a value. The 16 that release under three times their relaxation energy were off by a median factor of 10, and by up to 10⁵. The other 14 were off by a median factor of about 6,000, and by up to 10¹⁰ or more, nearly all too low, as were all 7 at attractive centres.", "barriers": "Missed. The cross-sections' own had a value for only 11, which missed by 0.02 eV on average, or as much as their size. Of the 16 classical barriers on the curves, 8 were under 0.1 eV, and the rest were 0.12 to 2.3 eV. So a high barrier or a small cross-section here doesn't show that the real capture is slow."}, "known_error": "A random sample, of 69 levels of 25 defects, was repeated in HSE06 in a cell about twice as large, at one k-point. In gaps over 2 eV the levels moved by 0.3% of the gap on average, the relaxation energies by 1.5% of their mean and the barriers by 5% of theirs. In narrower gaps those were 1.3%, 7% and 27%, the last mostly in a few cases. Cross-sections typically moved under twofold, but at worst by over 10⁵ (in Ge). By the later, fuller set of those repeats, about one in nine distances between the minima, and one in seven Huang–Rhys factors, moved by 10% or more. Searching 26 crossings in all coordinates changed their barriers by about 20% of their mean, and lowered 5 by over 0.1 eV. In a small cell, VASP's HSE06 repeated 172 sums of the two relaxation energies to 0.3% of their mean in the wider gaps, and to 0.5% in the narrower. In one more it ended in another electronic state, and was 55% higher. A barrier that rests on an extended curve is rough. Searching 61 defects again, with three times the random moves, found a lower state at 7 of their 183 stable charges (4%).", "definitions": "Q is the mass-weighted distance along the straight line from the higher charge's minimum (x = 0) to the lower's (x = 1). A charge's relaxation energy is its energy at the other's structure above its own minimum. Its phonon energy is from the cell's curvature along Q about that minimum, and its Huang–Rhys factor counts the phonons in its relaxation. A barrier on the curves is the least classical energy at which the two states meet, with the carrier at its band's edge. Tunnelling or a crossing off the line can make a real activation energy far lower, and a repulsive centre's field adds to it. Marcus's is (released − λ)²/4λ, for the mean relaxation energy λ, where the two are within twofold. A capture is inverted if it releases more than the final charge's relaxation energy. Light's energies are vertical ones, between the level and that band's edge. They're given where they lie in the gap and both charges keep the carrier on the defect, and don't show that it glows. A width is at half height, for a Gaussian. It takes one vibration along the line for all those in the cell, and so is narrower than they would give wherever soft and stiff ones both take part. A cross-section is for direct capture by many phonons alone, into one final structure, and is the coefficient over √(3kT/m), with the density-of-states mass. It leaves out capture through excited or hydrogen-like states, other vibrations, Auger capture and light, so a real one can be far larger. The carrier is taken to be in its band, though many oxides trap holes by themselves. A host's atom between the sites, with an empty site beside it, has sometimes just swung aside by about 1 Å, with its bonds whole. A small v is a vacancy.", "notes_with_values_in_HSE06_unless_they_name_another_method": ["In this host HSE06 traps a hole with no defect, about 0.11 eV from its band's edge. So a defect binds one only by as much as its level is deeper than that.", "Some of these results are doubtful; see the notes after them."], "band_gap_eV": {"HSE06": 5.72, "DD-r²SCAN": 6.58, "HISS": 6.58, "r²SCAN": 4.59}, "level_above_valence_band_eV": {"HSE06": 5.64, "DD-r²SCAN": 6.18, "HISS": 6.43}, "distance_between_the_minima_u½Å": {"HSE06": 2.19, "DD-r²SCAN": 2.42, "HISS": 2.43}, "longest_move_of_an_atom_Å": {"HSE06": 0.12, "DD-r²SCAN": 0.14, "HISS": 0.14}, "part_of_each_relaxation_energy_from_ions_beyond_the_cell_eV": 0.28, "states": [{"charge": 0, "net_spin_μB": 0, "structure_in_HSE06": "One S lies 0.48 Å from a 4-fold site of O, with 1 Si at 2.20 Å, 3 Hf at 2.50 to 2.61 Å and 8 O at 2.65 to 3.03 Å. One Si lies 0.58 Å from a 7-fold site of Hf, with 4 O at 1.66 to 1.84 Å and 1 S at 2.20 Å. Those two atoms are 2.20 Å apart. Only an atom's twelve nearest neighbours are counted, and others may be as near as the last.", "relaxation_energy_eV": {"HSE06": 0.78, "DD-r²SCAN": 0.89, "HISS": 0.91}, "phonon_energy_meV": {"HSE06": 29, "DD-r²SCAN": 29, "HISS": 30}, "Huang_Rhys_factor": {"HSE06": 20.0, "DD-r²SCAN": 24.0, "HISS": 25.0}}, {"charge": -1, "net_spin_μB": 1, "structure_in_HSE06": "One S lies 0.47 Å from a 4-fold site of O, with 1 Si at 2.21 Å, 3 Hf at 2.46 to 2.53 Å and 8 O at 2.68 to 3.07 Å. One Si lies 0.59 Å from a 7-fold site of Hf, with 4 O at 1.67 to 1.90 Å and 1 S at 2.21 Å. Those two atoms are 2.21 Å apart. Only an atom's twelve nearest neighbours are counted, and others may be as near as the last.", "relaxation_is_a_rough_one_from_an_extended_curve_in": "HSE06, DD-r²SCAN and HISS", "relaxation_energy_eV": {"HSE06": 0.61, "DD-r²SCAN": 0.72, "HISS": 0.74}, "phonon_energy_meV": {"HSE06": 25, "DD-r²SCAN": 26, "HISS": 27}, "Huang_Rhys_factor": {"HSE06": 16.0, "DD-r²SCAN": 20.0, "HISS": 20.0}}], "electron_capture": {"reaction": "S_O–Si_Hf(0) + e⁻ → S_O–Si_Hf(-1)", "centre": "neutral", "energy_released_eV": {"HSE06": 0.08, "DD-r²SCAN": 0.4, "HISS": 0.14}, "barrier_rests_on_an_extended_curve_in": "HSE06, DD-r²SCAN and HISS", "barrier_on_the_curves_eV": {"DD-r²SCAN": 0.04}, "Marcus's_barrier_eV": {"HSE06": 0.14, "DD-r²SCAN": 0.05, "HISS": 0.14}, "absorbed_light_that_frees_the_carrier_eV": {"HSE06": 0.87, "DD-r²SCAN": 1.29, "HISS": 1.06}, "doubts_on_the_cross_section": "A value over 2.7e-14 cm² passes what s-wave scattering allows at 300 K, so it only shows that the capture is very fast.", "direct_multiphonon_cross_section_at_300_K_cm²": {"HSE06": 2.4e-15, "DD-r²SCAN": 8.1e-14, "HISS": 2.2e-15}, "its_range_among_the_hybrids_in_decades": 1.6, "in_HSE06": {"coupling_eV_per_u½Å": 0.13, "coupling_taken_at": "S_O–Si_Hf(-1)", "Sommerfeld_factor_at_300_K": 1.0, "coefficient_at_300_K_cm³_per_s": 2.3e-08, "cross_section_cm²": {"150 K": 5.3e-16, "450 K": 5.2e-15}, "its_activation_energy_near_300_K_eV": 0.05}}, "hole_capture": {"reaction": "S_O–Si_Hf(-1) + h⁺ → S_O–Si_Hf(0)", "centre": "attractive", "energy_released_eV": {"HSE06": 5.64, "DD-r²SCAN": 6.18, "HISS": 6.43}, "barrier_on_the_curves_eV": {"HSE06": "over 2.5", "DD-r²SCAN": "over 2.5", "HISS": "over 2.5"}, "Marcus's_barrier_eV": {"HSE06": "over 2.5", "DD-r²SCAN": "over 2.5", "HISS": "over 2.5"}, "emitted_light_eV": {"HSE06": 4.85, "DD-r²SCAN": 5.3, "HISS": 5.52}, "its_width_at_0_K_eV": {"HSE06": 0.48, "DD-r²SCAN": 0.49, "HISS": 0.5}, "doubts_on_the_cross_section": "In HSE06 the capture releases over three times its relaxation energy, where one vibration gives far too little, and other routes usually take over. An attractive centre often captures much faster through its hydrogen-like states.", "direct_multiphonon_cross_section_at_300_K_cm²": {"HSE06": "under 1e-24", "DD-r²SCAN": "under 1e-24", "HISS": "under 1e-24"}, "in_HSE06": {"coupling_eV_per_u½Å": 0.011, "coupling_taken_at": "S_O–Si_Hf(-1)", "Sommerfeld_factor_at_300_K": 15.0}}, "agreement_between_methods": {"the_level_lies": {"in the gap's upper half": "HSE06, DD-r²SCAN and HISS"}, "the_lower_barrier_on_the_curves_is": {"the electron's": "HSE06, DD-r²SCAN and HISS"}, "the_electron's_capture_is": {"not inverted": "HSE06, DD-r²SCAN and HISS"}, "the_hole's_capture_is": {"inverted": "HSE06, DD-r²SCAN and HISS"}, "range_of_λ_among_the_hybrids_as_percent_of_its_mean": 17}, "atoms_in_HSE06": {"orbital_that_takes_the_carrier": "By Löwdin's projections at x = 0.5 and one k-point, which can make like atoms differ, it has 20% on Hf3 (mostly d), 11% on Hf1 (mostly d), 10% on Hf2 (mostly d) and 9% on Si1 (mostly s), and 15% on the half of the atoms that is furthest from the defect.", "bonds_and_near_distances_that_change_most_Å_from_0_to_-1": ["O8–Hf4 2.266 → 2.170", "Hf3–S1 2.613 → 2.529", "Hf3–O10 2.005 → 2.074", "O4–Si1 1.837 → 1.903", "Hf3–O9 2.145 → 2.197", "Hf5–O7 2.062 → 2.015"], "columns": "atom | place at x = 0, in Å from the defect's middle | move to x = 1, in Å | moments at x = 0 and 1, in μB | Bader charges likewise", "nearest_atoms": ["S1 | -0.43 -0.68 -0.75 | -0.01 -0.01 0.01 | 0.00 0.09 | -1.26 -1.37", "Si1 | 0.43 0.68 0.75 | 0.02 0.00 0.00 | 0.00 0.08 | 3.22 3.13", "O1 | 1.10 1.88 -0.19 | 0.01 0.02 0.01 | 0.00 0.01 | -1.54 -1.55", "O2 | 0.87 1.10 2.32 | 0.00 0.00 0.00 | 0.00 0.00 | -1.51 -1.51", "O3 | 1.73 -0.51 0.79 | 0.04 0.01 -0.01 | 0.00 0.01 | -1.50 -1.50", "O4 | -1.18 1.42 1.24 | -0.04 0.03 0.04 | 0.00 0.01 | -1.51 -1.50", "Hf1 | -1.84 0.09 -2.67 | 0.04 -0.06 0.01 | 0.00 0.13 | 2.71 2.62", "Hf2 | -2.26 -2.19 0.11 | 0.02 0.00 -0.04 | 0.00 0.08 | 2.71 2.67", "Hf3 | 0.49 -2.64 -2.21 | -0.06 0.06 0.03 | 0.00 0.22 | 2.71 2.57", "O5 | -1.32 1.76 -1.50 | 0.02 -0.02 0.01 | 0.00 0.01 | -1.35 -1.35", "O6 | -1.23 -1.30 1.80 | 0.00 0.00 -0.01 | 0.00 0.00 | -1.36 -1.36", "O7 | -2.90 -1.51 -1.86 | -0.10 0.04 0.03 | 0.00 0.03 | -1.37 -1.38", "O8 | -0.23 -1.16 -3.59 | 0.08 0.04 -0.07 | 0.00 0.03 | -1.41 -1.43", "O9 | -1.09 -3.68 -1.20 | -0.03 -0.07 0.04 | 0.00 0.03 | -1.41 -1.42", "Hf4 | 0.89 0.40 -4.79 | 0.00 0.00 -0.01 | 0.00 0.01 | 2.77 2.77", "O10 | 1.64 -4.13 -2.90 | -0.04 -0.01 0.01 | 0.00 0.01 | -1.35 -1.36", "Hf5 | -4.63 -2.59 -2.15 | -0.02 0.00 0.01 | 0.00 0.02 | 2.77 2.75"]}, "curves_in_HSE06": {"columns": "x | Q in u½Å | the cell's energy in eV above its own minimum, of S_O–Si_Hf(0) | of S_O–Si_Hf(-1). Brackets mark a point that the curve leaves out, as one charge's electrons are changing their state there or before it, and a dash one that wasn't obtained.", "points": ["-2.28 | -4.99 | 2.605 | (2.729)", "-1.68 | -3.67 | 1.403 | (1.556)", "-1.10 | -2.41 | 0.601 | (0.778)", "-0.53 | -1.16 | 0.140 | (0.331)", "0.00 | 0.00 | 0.000 | (0.172)", "0.25 | 0.55 | 0.031 | (0.134)", "0.50 | 1.09 | 0.125 | 0.075", "0.75 | 1.64 | 0.280 | 0.021", "1.00 | 2.19 | 0.499 | 0.000", "1.66 | 3.63 | 1.380 | 0.182", "2.18 | 4.76 | 2.392 | 0.619", "2.73 | 5.98 | 3.801 | 1.412", "3.31 | 7.24 | 5.616 | 2.610"]}, "host_crystal": {"primitive_cell_Å": ["5.1136 0.0000 -0.0068", "0.0000 5.1816 0.0000", "-0.8647 0.0000 5.2237"], "supercell_matrix": [[-1, 2, -1], [1, 2, 1], [2, -1, -1]], "nearest_image_Å": 12.4, "means_over_directions_in_r²SCAN": {"optical_permittivity": 4.55, "static_permittivity": 17.6, "mean_longitudinal_optical_phonon_meV": 83}, "masses_of_one_band_and_valley_in_HSE06": {"electron": {"density_of_states": 1.6, "harmonic_mean": 1.3}, "hole": {"density_of_states": 3.1, "harmonic_mean": 2.7}}}, "notes_on_the_results": {"notes_with_values_in_HSE06_unless_they_name_another_method": ["This S_O–Si_Hf(-1) lies 0.17 eV above the lowest that was found at that charge, and so is metastable. The level between the two charges' lowest states is at 5.46 eV from the valence band's edge.", "S_O–Si_Hf(-1) is never the lowest charge (a negative U), by at least 0.09 eV: 0 and -2 are equal at 5.37 eV from the valence band's edge.", "In r²SCAN a carrier spread over the cell on relaxing, so there are no values."]}, "run_times": ["HSE06 relaxation and search for lower electronic states in our DFT code, 4 runs (144 atoms): 32 to 44 s each on one H100.", "HSE06 in our DFT code: both charges' relaxations, the points of both curves, and the searches for lower electronic states (144 atoms): 243 s on one H100.", "HSE06 relaxation of the perfect supercell, and band edges in the primitive cell, in our DFT code (144 atoms): 19 s on one H200.", "HSE06 electron–phonon couplings with the band edges in our DFT code (144 atoms): 112 s on one H100.", "DD-r²SCAN in our DFT code: both charges' relaxations, the points of both curves, and the searches for lower electronic states (144 atoms): 345 s on one H100.", "DD-r²SCAN relaxation of the perfect supercell, and band edges in the primitive cell, in our DFT code (144 atoms): 17 s on one H200.", "HISS in our DFT code: both charges' relaxations, the points of both curves, and the searches for lower electronic states (144 atoms): 352 s on one H100.", "HISS relaxation of the perfect supercell, and band edges in the primitive cell, in our DFT code (144 atoms): 49 s on one H200.", "r²SCAN in our DFT code: both charges' relaxations, the points of both curves, and the searches for lower electronic states (144 atoms): 1,333 s on 32 vCPUs (AMD EPYC 9755).", "r²SCAN relaxation of the perfect supercell, and band edges in the primitive cell, in our DFT code (144 atoms): 20 s on 32 vCPUs (AMD EPYC)."]}